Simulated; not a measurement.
{"formula": "Na3(CO3)2", "space_group": "Pnnm", "property": "band gap", "method": {"name": "HSE06, without phonons or spin–orbit coupling", "program": "dft", "known_error": "In our tests HSE06 and r²SCAN disagreed on which magnets are half-metals, as on Co₂MnSi and Co₂FeSi, and we have no test of one spin's gap against measurement."}, "notes": ["HSE06 exaggerates a metal's splitting of the spins, and can make a half-metal of one that really has no such gap, or no moments.", "The calculation keeps the crystal's symmetry, so it could miss a gap that needs orbitals or charges to order, or atoms to pair.", "The remaining notes are on the crystal's structure and ground state.", "r²SCAN can give a metal moments that are too large, or that the real one lacks, and can choose the wrong order."], "caution": "The crystal's structure or ground state is in some doubt; see the notes after the results.", "structure": {"cell": {"a": 4.833, "b": 6.193, "c": 8.992}, "sites": [["Na", "2a", 0, 0, 0], ["Na", "4f", 0, 0.5, 0.1847], ["C", "4g", 0.47, 0.2549, 0], ["O", "4g", 0.2731, 0.6968, 0], ["O", "8h", 0.16, 0.7277, 0.3774]], "relaxed_in": "r²SCAN", "starting_structure": "a calculated one from the Alexandria database"}, "values": {"band_gap_eV": 0.0, "gap_of_one_spin_eV": 7.36, "sizes_of_the_largest_moments_within_atomic_spheres_μB": {"O": 0.11}}, "ground_state": {"method": "r²SCAN", "program": "dft", "energy_above_hull_meV_per_atom": 37, "band_gap_eV": 0.0, "magnetic_order": "ferromagnetic", "kind_of_order_is_decided_in_this_method": false}, "notes_on_the_results": {"notes": ["It is a half-metal in HSE06: the majority spin has a gap of 7.36 eV, with the Fermi level about 1.4 eV above the gap's lower edge.", "In r²SCAN it is a half-metal too.", "The remaining notes are on the crystal's structure and ground state.", "The magnetic order is undecided, since a rougher run with opposed spins, which are slight within the atomic spheres, ended near or below parallel spins and wasn't followed up.", "The ground state's Fermi level lies about 0.2 eV below a gap of about 5.3 eV, with 2 holes between them for every 22 atoms. The crystal's carriers and moments are those of holes in its anions' p bands. A functional without exact exchange spreads such holes too far, and so can a hybrid on the same symmetric structure. A real crystal would probably trap them, on single anions or in bonds between two, and not be a magnetic metal."]}, "run_times": {"this_property": ["HSE06 single point with band energies (22 atoms, 64 k-points, bands at 6 k-points, spin-polarised): 52 s on 16 vCPUs (AMD EPYC)."]}}